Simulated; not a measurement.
{"material": "amorphous SiO₂/largely crystalline HfO₂ with an oxide layer of 75% Mg and 25% La", "family": "dipole layers between amorphous silica and largely crystalline hafnia", "design": {"dopant": "La", "codopant": "Mg", "share": 75}, "added_cations_1e14_per_cm2": {"La": 1.81, "Mg": 5.44}, "method": "Learned potentials made this structure. NEP89 quenched the two films, and PET-MAD relaxed them, and then, with every mass set to 25 u, melted the middle of the stack at 5000 K, held it at 3200 K for 4.5 ps, cooled it to 1400 K in 9 ps and then to 100 K, and relaxed it. r²SCAN at 500 eV (PAW, Γ point, dipole correction) then relaxed it for up to 12 steps, towards 0.12 eV/Å. Atoms tagged 0 stayed where the potentials put them, and those tagged 2 moved as one body. The undoped stacks' and crystalline oxides' values were calculated beforehand in the DFT code, with the same PAW files. A threshold shift is the vacuum step of a blank, which is the same stack with a layer of HfO₂, less this stack's.", "check_against_measurements": "This method missed its check: for six elements, differences between mean shifts were 0.32 V off, where 0.25 was allowed and predicting no change gives 0.44. That supports a large change's direction, and not its size. The other quantities are unchecked.", "limits": "There is no silicon channel, gate metal or fixed charge, and the layer was put at the interface by hand. The potentials have no explicit long-range electrostatics. PET-MAD's energies favour large dipoles more than r²SCAN's do, so it probably exaggerates differences between layers. The slab's free faces can set its gap. The melt's height is fixed by an assumed volume for each oxide, which the added thickness mostly repeats.", "note": "This is one small glass. Its step scatters from glass to glass by 0.6 to 1.2 V, depending on the layer, so only the mean of many is a prediction. A state's shares are as the DFT code divides it among the atoms, and another division would give other shares.", "zero_of_the_shifts": "The blank only adds HfO₂ to HfO₂, which should shift nothing, yet its vacuum step lies 0.26 ± 0.05 V from that of the stack with no layer, for an unknown cause. So the zero of these shifts is unsure by about that much, and those from the blank were mostly more negative than the measured ones.", "threshold_shift_of_all_cells_V": {"mean": -0.414, "standard_error": 0.083, "cells": 127, "mean_from_the_stack_with_no_layer": -0.152}, "r2SCAN": {"vacuum_step_hafnia_less_silica_eV": -2.096, "slab_gap_eV": 3.55, "highest_filled_state_shares": {"Si": 0.04, "O": 0.95, "Hf": 0.0, "Mg": 0.01, "La": 0.0}, "lowest_empty_state_shares": {"Si": 0.0, "O": 0.4, "Hf": 0.6, "Mg": 0.0, "La": 0.0}, "threshold_shift_V": 0.855, "largest_force_left_eV_per_angstrom": 0.41, "dopants": {"La": {"effective_coordination_number": 5.85, "oxygen_bond_angstrom": 2.499, "share_of_its_oxygens_on_Si": 0.46, "share_of_its_oxygens_on_Hf": 0.69}, "Mg": {"effective_coordination_number": 4.16, "oxygen_bond_angstrom": 2.041, "share_of_its_oxygens_on_Si": 0.74, "share_of_its_oxygens_on_Hf": 0.26}}, "Si_O_Si_bridges": 41, "oxygens_on_one_Si": 15, "O_O_bonds": 0}, "structure_from_the_learned_potentials": {"cell_angstrom": [10.5, 10.5, 28.0], "elements": "Si Si O O O O Si Si O Si Si Si O O Si O O O O O Si Si Si O Si Si O O Si Si O Si O O O O O Si Si O O O O O O O O O O O Si O Si O O O Si O O O Si O O O O O O O O Si Si O O O O O Hf Hf Hf O O O Hf O O O O O Hf O Hf O Hf O O O O Hf O O Hf O Hf Hf Hf O O Hf Hf O Hf O O O O O Hf O O O O O Hf Hf Hf O Hf O Hf O O O O O O Hf O O O O O Hf O Hf O O Mg Mg O La La O Mg O O O Mg Mg O O Mg", "tags": "11101110100010000010101010011111000100001110011001001010010111100110010111211111121212222121212112221222111211222212111221212112221111222222112111111111111111111", "positions_angstrom": [[5.997, 0.679, 12.975], [8.004, 1.169, 9.048], [2.065, 5.686, 9.463], [2.651, 1.291, 7.054], [3.248, 9.122, 13.347], [10.482, 10.364, 13.836], [4.119, 9.055, 11.976], [8.625, 1.405, 5.945], [5.344, 10.117, 11.892], [2.862, 2.906, 6.985], [1.826, 6.92, 8.337], [10.411, 3.842, 5.895], [4.865, 7.602, 11.931], [6.499, 3.457, 7.218], [7.624, 4.631, 7.262], [4.256, 3.054, 6.063], [7.015, 5.874, 6.438], [8.949, 10.359, 5.522], [9.429, 5.967, 10.541], [7.37, 8.236, 5.396], [0.614, 1.373, 13.506], [3.783, 0.12, 7.092], [2.617, 4.13, 9.865], [3.461, 9.398, 6.06], [8.7, 7.341, 11.116], [7.291, 8.768, 8.603], [8.755, 1.414, 7.588], [7.806, 6.716, 12.372], [2.43, 5.174, 14.251], [8.747, 4.524, 10.108], [0.878, 4.936, 13.789], [4.849, 6.521, 13.142], [2.096, 7.242, 5.191], [6.136, 8.044, 7.712], [7.091, 1.838, 5.458], [3.243, 6.149, 13.203], [9.135, 4.276, 6.808], [0.604, 6.722, 5.679], [6.324, 7.329, 6.249], [3.176, 3.6, 8.443], [0.094, 1.538, 11.953], [2.224, 1.471, 13.599], [7.037, 2.241, 9.69], [7.843, 4.937, 8.826], [9.776, 2.42, 5.313], [7.677, 7.989, 9.99], [1.542, 8.429, 8.943], [1.421, 3.504, 6.478], [3.222, 7.095, 7.514], [2.186, 6.305, 15.432], [3.409, 7.758, 6.036], [8.639, 8.682, 7.643], [7.362, 5.19, 12.682], [4.869, 7.239, 5.527], [2.987, 9.296, 10.872], [10.0, 7.893, 5.414], [8.78, 8.806, 5.995], [1.354, 0.58, 9.712], [7.026, 10.352, 8.85], [7.635, 4.255, 11.359], [0.276, 1.896, 10.314], [5.728, 5.175, 12.789], [1.531, 3.034, 10.396], [5.224, 0.85, 6.867], [3.758, 9.966, 8.553], [9.709, 3.254, 9.933], [3.833, 3.93, 10.957], [0.204, 5.249, 5.058], [0.657, 6.54, 7.296], [2.342, 9.783, 9.472], [5.748, 2.313, 6.346], [9.326, 0.819, 10.019], [3.36, 1.041, 17.116], [8.724, 3.972, 16.826], [7.828, 2.614, 22.936], [6.139, 8.194, 17.102], [7.369, 9.858, 17.404], [4.908, 4.294, 18.792], [5.012, 7.976, 18.794], [5.401, 2.132, 12.546], [8.068, 4.59, 14.017], [2.578, 6.119, 22.93], [10.052, 7.791, 18.856], [10.269, 2.617, 22.879], [0.89, 0.938, 17.361], [7.83, 6.113, 22.932], [2.571, 9.618, 22.934], [10.223, 7.87, 20.923], [8.974, 7.866, 22.509], [0.823, 7.946, 17.344], [6.387, 9.614, 21.409], [3.239, 4.529, 17.677], [8.975, 0.863, 22.511], [0.864, 6.014, 19.213], [7.5, 4.361, 21.12], [6.13, 0.977, 17.29], [3.675, 9.647, 18.83], [3.721, 0.865, 22.509], [4.974, 0.864, 20.925], [7.503, 0.862, 21.123], [2.206, 2.667, 17.677], [4.974, 7.863, 20.922], [3.722, 7.867, 22.506], [3.724, 4.366, 22.511], [9.996, 0.879, 18.768], [8.845, 2.661, 19.063], [0.877, 2.677, 19.225], [1.138, 6.119, 21.403], [7.41, 2.614, 17.619], [6.103, 4.146, 17.188], [6.388, 6.113, 21.408], [7.502, 7.865, 21.121], [4.974, 4.364, 20.926], [10.225, 0.865, 20.924], [8.667, 1.026, 17.048], [10.27, 6.118, 22.876], [1.96, 6.124, 17.371], [2.261, 9.424, 15.643], [0.838, 9.674, 19.295], [2.252, 7.869, 21.115], [2.253, 0.868, 21.118], [8.908, 9.472, 18.643], [6.387, 2.611, 21.409], [9.874, 4.402, 15.011], [1.135, 9.618, 21.404], [3.622, 2.573, 19.124], [4.726, 0.885, 18.771], [10.266, 9.618, 22.879], [1.138, 2.617, 21.406], [2.576, 2.618, 22.935], [6.189, 9.705, 19.267], [8.876, 6.193, 18.488], [5.816, 6.111, 19.22], [0.763, 4.25, 17.038], [5.012, 9.614, 22.877], [8.975, 4.362, 22.507], [5.018, 2.614, 22.883], [5.02, 6.118, 22.882], [7.823, 9.614, 22.942], [2.252, 4.367, 21.12], [6.155, 2.626, 19.285], [9.926, 4.398, 18.653], [10.224, 4.363, 20.921], [2.084, 9.747, 17.554], [9.649, 8.468, 11.753], [3.425, 7.258, 17.94], [9.205, 10.394, 11.836], [3.562, 2.904, 12.78], [9.477, 6.251, 15.579], [7.36, 6.093, 16.281], [1.2, 8.226, 14.035], [10.172, 2.305, 14.495], [5.834, 3.151, 10.861], [5.345, 0.172, 14.416], [5.56, 7.081, 14.501], [7.633, 0.532, 13.058], [6.027, 8.893, 14.925], [8.801, 0.483, 14.787], [3.242, 3.849, 14.49], [7.83, 9.404, 15.543], [3.369, 0.2, 14.63]]}, "structure_after_r2SCAN": {"cell_angstrom": [10.5, 10.5, 28.0], "elements": "Si Si O O O O Si Si O Si Si Si O O Si O O O O O Si Si Si O Si Si O O Si Si O Si O O O O O Si Si O O O O O O O O O O O Si O Si O O O Si O O O Si O O O O O O O O Si Si O O O O O Hf Hf Hf O O O Hf O O O O O Hf O Hf O Hf O O O O Hf O O Hf O Hf Hf Hf O O Hf Hf O Hf O O O O O Hf O O O O O Hf Hf Hf O Hf O Hf O O O O O O Hf O O O O O Hf O Hf O O Mg Mg O La La O Mg O O O Mg Mg O O Mg", "tags": "11101110100010000010101010011111000100001110011001001010010111100110010111211111121212222121212112221222111211222212111221212112221111222222112111111111111111111", "positions_angstrom": [[5.988, 0.776, 12.802], [7.978, 1.197, 9.024], [2.054, 5.705, 9.459], [2.651, 1.291, 7.054], [3.695, 8.977, 13.292], [10.337, 10.529, 13.627], [4.252, 9.068, 11.772], [8.625, 1.405, 5.945], [5.439, 10.155, 11.71], [2.862, 2.906, 6.985], [1.826, 6.92, 8.337], [10.411, 3.842, 5.895], [4.875, 7.6, 11.397], [6.499, 3.457, 7.218], [7.624, 4.631, 7.262], [4.256, 3.054, 6.063], [7.015, 5.874, 6.438], [8.949, 10.359, 5.522], [9.634, 6.097, 10.257], [7.37, 8.236, 5.396], [0.608, 1.487, 13.33], [3.783, 0.12, 7.092], [2.634, 4.173, 9.839], [3.461, 9.398, 6.06], [8.908, 7.423, 10.929], [7.291, 8.768, 8.603], [8.755, 1.414, 7.588], [8.098, 6.788, 12.222], [2.36, 5.321, 13.795], [8.982, 4.596, 9.932], [0.803, 5.162, 13.299], [4.913, 6.45, 12.555], [2.096, 7.242, 5.191], [6.136, 8.044, 7.712], [7.091, 1.838, 5.458], [3.355, 5.996, 12.684], [9.135, 4.276, 6.808], [0.604, 6.722, 5.679], [6.324, 7.329, 6.249], [3.176, 3.6, 8.443], [0.015, 1.711, 11.823], [2.225, 1.404, 13.261], [7.03, 2.282, 9.676], [7.843, 4.937, 8.826], [9.776, 2.42, 5.313], [7.729, 8.024, 9.974], [1.563, 8.427, 8.982], [1.421, 3.504, 6.478], [3.222, 7.095, 7.514], [2.189, 6.608, 14.82], [3.409, 7.758, 6.036], [8.639, 8.682, 7.643], [7.545, 5.289, 12.395], [4.869, 7.239, 5.527], [2.895, 9.433, 10.955], [10.0, 7.893, 5.414], [8.78, 8.806, 5.995], [1.354, 0.631, 9.633], [7.026, 10.352, 8.85], [8.136, 4.242, 11.323], [0.31, 1.967, 10.197], [5.937, 5.225, 12.075], [1.624, 3.05, 10.478], [5.224, 0.85, 6.867], [3.758, 9.966, 8.553], [9.913, 3.331, 9.597], [3.891, 4.015, 10.856], [0.204, 5.249, 5.058], [0.657, 6.54, 7.296], [2.325, 9.819, 9.454], [5.748, 2.313, 6.346], [9.334, 0.898, 9.947], [3.019, 1.363, 16.473], [8.43, 4.26, 16.355], [7.292, 2.979, 22.348], [5.376, 8.611, 16.505], [6.808, 10.11, 16.87], [4.455, 4.698, 18.153], [4.353, 8.328, 18.212], [5.341, 2.203, 12.38], [7.962, 4.819, 13.883], [2.042, 6.483, 22.341], [9.518, 8.152, 18.291], [9.733, 2.982, 22.29], [0.521, 1.208, 16.87], [7.294, 6.477, 22.343], [2.035, 9.982, 22.345], [9.687, 8.234, 20.334], [8.438, 8.231, 21.92], [0.225, 8.392, 16.734], [5.851, 9.978, 20.82], [2.744, 5.051, 17.197], [8.439, 1.228, 21.922], [0.344, 6.379, 18.598], [6.964, 4.725, 20.531], [5.713, 1.326, 16.761], [3.154, 10.088, 18.383], [3.185, 1.23, 21.921], [4.437, 1.229, 20.336], [6.966, 1.226, 20.534], [1.791, 2.974, 17.032], [4.438, 8.228, 20.334], [3.185, 8.232, 21.918], [3.188, 4.731, 21.922], [9.531, 1.18, 18.174], [8.359, 2.932, 18.502], [0.398, 3.037, 18.625], [0.602, 6.484, 20.814], [6.967, 2.958, 17.028], [5.771, 4.553, 16.64], [5.852, 6.478, 20.819], [6.965, 8.23, 20.532], [4.437, 4.729, 20.337], [9.689, 1.23, 20.335], [8.225, 1.231, 16.422], [9.734, 6.483, 22.288], [1.306, 6.51, 16.64], [2.032, 9.675, 15.149], [0.31, 9.982, 18.744], [1.715, 8.234, 20.526], [1.717, 1.233, 20.529], [8.343, 9.82, 18.165], [5.851, 2.976, 20.821], [9.901, 4.536, 14.628], [0.599, 9.983, 20.815], [3.157, 2.946, 18.482], [4.273, 1.264, 18.19], [9.729, 9.983, 22.29], [0.602, 2.982, 20.817], [2.04, 2.982, 22.346], [5.662, 9.995, 18.68], [8.371, 6.535, 17.947], [5.229, 6.516, 18.65], [0.434, 4.477, 16.475], [4.476, 9.978, 22.288], [8.439, 4.727, 21.918], [4.482, 2.978, 22.294], [4.484, 6.482, 22.294], [7.287, 9.979, 22.353], [1.716, 4.732, 20.531], [5.676, 2.99, 18.695], [9.5, 4.682, 18.114], [9.688, 4.728, 20.332], [1.645, 9.925, 17.052], [9.846, 8.583, 11.549], [2.624, 7.838, 17.399], [9.199, 10.527, 11.725], [3.414, 2.892, 12.498], [9.82, 6.41, 15.387], [7.387, 6.481, 15.651], [1.279, 8.488, 13.388], [10.462, 2.584, 14.342], [5.826, 3.318, 10.775], [5.365, 0.322, 14.26], [5.614, 6.97, 13.926], [7.618, 0.628, 12.876], [5.377, 8.827, 14.502], [8.598, 0.26, 14.592], [2.938, 3.919, 14.25], [7.574, 9.142, 15.298], [3.377, 0.502, 14.591]]}, "run_times": ["melt and quench of 2 cells with the learned potential PET-MAD, 64 runs (161 atoms): 1,964 to 5,217 s each on 4 vCPUs (AMD EPYC, Intel Xeon).", "r²SCAN relaxation, 127 runs (161 atoms): 102 to 968 s each on 16 vCPUs (AMD EPYC, Intel Xeon).", "HSE06 single point, 4 runs (161 atoms): 380 to 702 s each on 16 vCPUs (AMD EPYC, Intel Xeon)."]}